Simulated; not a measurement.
{"series": "Core levels after a step on bare TiN(100): M(C₅H₅)(NMe₂)₃ dissociates at its bond to NMe₂", "what_changes": "the central atom M", "about": "These values are gathered from the members' own records, and the series may have further members that aren't given here. A pair of members is compared in the methods that have both. The methods disagree on it if two put it in opposite orders, each by more than any stated margin, and it's otherwise too close to tell if one is within that margin. Signs are counted likewise. A percentage is null where the mean size is within the margin. Agreement between methods doesn't show that they're right.", "quantities": [{"quantity": "N 1s binding energy from the Fermi level, in eV", "methods_and_checks": ["Plane-wave PAW DFT in VASP 6.6.1, as the difference of total energies with and without a core hole, corrected on a surface for the hole's periodic images. Each functional takes the same structure, which r²SCAN+rVV10 in our DFT code relaxed, mostly from a learned potential's proposal. Each element's binding energies are tied to one measured line, so the functionals' agreement on their size shows little, and it's their changes between members that test them. The runs have a frozen core, and on our test molecules r²SCAN's 2p shifts of Al, Si, P and S were on average 6 to 7% larger than all-electron PySCF's, by up to 0.6 eV, and some metals' were off by as large a share or more. A small shift whose initial- and final-state parts nearly cancel can be off by a larger one. A member with unlike atoms of an element gives the sort that its note names. Unless the quantity names an element, that atom can be of another element from one member to the next, as the one that binds comes first. Outside metals each face has its own zero, its vacuum level, so a change of binding energy between faces includes that of their potentials, and spectra wouldn't show it as it stands. Members can differ in their site and coverage, and their own records have the known errors."], "members": [{"member": "Hf", "note": "1s of N in C2H6N, bonded to 2 C, and to Ti of the surface; its own record has a doubt; its sort is unchecked against measurements. With a hole in every cell the work function is under 2 eV, so the species probably draws too many electrons.", "r²SCAN": 398.0, "RPBE": 397.94, "PBEsol": 398.06}, {"member": "Zr", "note": "1s of N in C2H6N, bonded to 2 C, and to Ti of the surface; its own record has a doubt; its sort is unchecked against measurements. With a hole in every cell the work function is under 2 eV, so the species probably draws too many electrons.", "r²SCAN": 397.97, "RPBE": 397.91, "PBEsol": 398.03}], "agreement": {"margin": 0.1, "all methods": {"on_each_member's_sign": {"agree": 2, "disagree": 0}, "on_each_pair's_order": {"agree": 0, "disagree": 0, "too_close_to_tell": 1}}, "RPBE against r²SCAN": {"on_each_member's_sign": {"agree": 2, "disagree": 0}, "on_each_pair's_order": {"agree": 0, "disagree": 0, "too_close_to_tell": 1}, "mean_difference": -0.06, "mean_absolute_difference_as_percent_of_the_mean_size": 0.0, "mean_absolute_difference_in_changes_between_members_as_percent_of_their_mean_size": null}, "PBEsol against r²SCAN": {"on_each_member's_sign": {"agree": 2, "disagree": 0}, "on_each_pair's_order": {"agree": 0, "disagree": 0, "too_close_to_tell": 1}, "mean_difference": 0.06, "mean_absolute_difference_as_percent_of_the_mean_size": 0.0, "mean_absolute_difference_in_changes_between_members_as_percent_of_their_mean_size": null}}}, {"quantity": "C 1s binding energy from the Fermi level, in eV", "methods_and_checks": ["Plane-wave PAW DFT in VASP 6.6.1, as the difference of total energies with and without a core hole, corrected on a surface for the hole's periodic images. Each functional takes the same structure, which r²SCAN+rVV10 in our DFT code relaxed, mostly from a learned potential's proposal. Each element's binding energies are tied to one measured line, so the functionals' agreement on their size shows little, and it's their changes between members that test them. The runs have a frozen core, and on our test molecules r²SCAN's 2p shifts of Al, Si, P and S were on average 6 to 7% larger than all-electron PySCF's, by up to 0.6 eV, and some metals' were off by as large a share or more. A small shift whose initial- and final-state parts nearly cancel can be off by a larger one. A member with unlike atoms of an element gives the sort that its note names. Unless the quantity names an element, that atom can be of another element from one member to the next, as the one that binds comes first. Outside metals each face has its own zero, its vacuum level, so a change of binding energy between faces includes that of their potentials, and spectra wouldn't show it as it stands. Members can differ in their site and coverage, and their own records have the known errors."], "members": [{"member": "Hf", "note": "1s of C in C9H17HfN2, bonded to 3 H and N; its own record has a doubt; its sort is unchecked against measurements. With a hole in every cell the work function is under 2 eV, so the species probably draws too many electrons.", "r²SCAN": 286.59, "RPBE": 286.47, "PBEsol": 286.38}, {"member": "Zr", "note": "1s of C in C9H17N2Zr, bonded to 3 H and N; its own record has a doubt; its sort is unchecked against measurements. With a hole in every cell the work function is under 2 eV, so the species probably draws too many electrons.", "r²SCAN": 286.47, "RPBE": 286.36, "PBEsol": 286.27}], "agreement": {"margin": 0.1, "all methods": {"on_each_member's_sign": {"agree": 2, "disagree": 0}, "on_each_pair's_order": {"agree": 1, "disagree": 0}}, "RPBE against r²SCAN": {"on_each_member's_sign": {"agree": 2, "disagree": 0}, "on_each_pair's_order": {"agree": 1, "disagree": 0}, "mean_difference": -0.115, "mean_absolute_difference_as_percent_of_the_mean_size": 0.0, "mean_absolute_difference_in_changes_between_members_as_percent_of_their_mean_size": 8.3}, "PBEsol against r²SCAN": {"on_each_member's_sign": {"agree": 2, "disagree": 0}, "on_each_pair's_order": {"agree": 1, "disagree": 0}, "mean_difference": -0.205, "mean_absolute_difference_as_percent_of_the_mean_size": 0.1, "mean_absolute_difference_in_changes_between_members_as_percent_of_their_mean_size": 8.3}}}, {"quantity": "shift from the substrate's own line, of a surface atom that the species has changed, in eV", "methods_and_checks": ["Plane-wave PAW DFT in VASP 6.6.1, as the difference of total energies with and without a core hole, corrected on a surface for the hole's periodic images. Each functional takes the same structure, which r²SCAN+rVV10 in our DFT code relaxed, mostly from a learned potential's proposal. Each element's binding energies are tied to one measured line, so the functionals' agreement on their size shows little, and it's their changes between members that test them. The runs have a frozen core, and on our test molecules r²SCAN's 2p shifts of Al, Si, P and S were on average 6 to 7% larger than all-electron PySCF's, by up to 0.6 eV, and some metals' were off by as large a share or more. A small shift whose initial- and final-state parts nearly cancel can be off by a larger one. A member with unlike atoms of an element gives the sort that its note names. Unless the quantity names an element, that atom can be of another element from one member to the next, as the one that binds comes first. Outside metals each face has its own zero, its vacuum level, so a change of binding energy between faces includes that of their potentials, and spectra wouldn't show it as it stands. Members can differ in their site and coverage, and their own records have the known errors."], "members": [{"member": "Hf", "note": "2p3/2 of surface Ti bonded to 5 N, and to N of the species; the mean of 2 at 0.00 and 1 at 0.50 in r²SCAN; its own record has a doubt; its sort is unchecked against measurements", "r²SCAN": 0.17, "RPBE": 0.12, "PBEsol": 0.11}, {"member": "Zr", "note": "2p3/2 of surface Ti bonded to 5 N, and to N of the species; its own record has a doubt; its sort is unchecked against measurements", "r²SCAN": 0.11, "RPBE": 0.07, "PBEsol": 0.07}], "agreement": {"margin": 0.1, "all methods": {"on_each_member's_sign": {"agree": 1, "disagree": 0, "too_close_to_tell": 1}, "on_each_pair's_order": {"agree": 0, "disagree": 0, "too_close_to_tell": 1}}, "RPBE against r²SCAN": {"on_each_member's_sign": {"agree": 1, "disagree": 0, "too_close_to_tell": 1}, "on_each_pair's_order": {"agree": 0, "disagree": 0, "too_close_to_tell": 1}, "mean_difference": -0.045, "mean_absolute_difference_as_percent_of_the_mean_size": 32.1, "mean_absolute_difference_in_changes_between_members_as_percent_of_their_mean_size": null}, "PBEsol against r²SCAN": {"on_each_member's_sign": {"agree": 1, "disagree": 0, "too_close_to_tell": 1}, "on_each_pair's_order": {"agree": 0, "disagree": 0, "too_close_to_tell": 1}, "mean_difference": -0.05, "mean_absolute_difference_as_percent_of_the_mean_size": 35.7, "mean_absolute_difference_in_changes_between_members_as_percent_of_their_mean_size": null}}}]}